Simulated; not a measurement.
{"film": "amorphous In–Ga–Zn oxide (In:Ga:Zn = 2:3:1)", "defect": "one added H", "series": "Added H atoms in amorphous In–Ga–Zn oxide (In:Ga:Zn = 2:3:1), from site to site", "method": "Plane-wave PAW DFT in our DFT code, at the one k-point (¼, ¼, ¼) and at the film's own fixed lattice. r²SCAN found the structures, with the middle of a smooth cutoff at 330 eV in the searches and then at 540 eV. HSE06, DD-PBE0 and HISS are single points at those structures, at 510 eV. DD-PBE0 has 1/ε∞ = 0.282 of exact exchange, by the film's calculated ε∞, and HISS is a double range-separated hybrid. An even number of electrons was relaxed without spin, and then tested for a lower magnetic state in r²SCAN, but in the hybrids only at saddles with a narrow gap. \"HSE06, relaxed\" is no single point, but has each structure converged again in HSE06. At each charge DFT relaxed starting structures about the site, and for a full shell that stayed there a learned potential proposed more. The lowest form at the site was taken, which needn't be the lowest in the cell. Where hops were searched, it then settled, step by step, into any lower minimum that it reaches with its electrons kept, either over less than 0.2 eV or, if that minimum is no hop away, by a way no higher than its lowest hop. Values are for the settled form unless they say otherwise. H was searched throughout one sphere, of radius 3.5 Å about an O, so its forms lie at different places. At +1 it's a hydroxyl. At −1 it was searched as H⁻ on metal, and separately as a hydroxyl beside two electrons that metals trap within 4.2 Å of the H, and a level takes the lower of those in each method unless it says otherwise. That second search mostly began by drawing two metals together as the O between them made way. It had no learned potential, hops or settling, so how fast its form arises is unknown, and charge 0 wasn't started from it. A formation energy has the Fermi level at the conduction edge, counts O from ½O₂ and H from ½H₂ at rest, and has Kumagai and Oba's correction for a charge's images. A level (q/q′) is the Fermi level at which those charges tie. Levels are counted from the same method's conduction edge in the perfect cell, with its atoms at rest, so a negative one is in the gap and a positive one in the band. That edge is at Γ, from a 2×2×2 mesh. Electrons that spread over more than a quarter of the atoms are the band's, and give no value. Atoms' shares and charges, lengths and harmonic wavenumbers are r²SCAN's. A free energy adds the ideal gas and three modes for each atom that comes or goes, and no other change in the film's vibrations or edges. To see whether the glass itself had relaxed, each full shell's form was undone, with any missing O put back in the best of up to 25 holes. A form one hop away wasn't, and may include such a gain. It's the end of one of the lowest few hops, and others may end lower. In, Ga and Zn count as bonded to O within 2.65, 2.35 and 2.5 Å, and to H within 2.45, 2.2 and 2.25. A bond to O is broken or made if it passes that by 0.15 Å on both sides. Coordinates are in Å from the O, the vacant site, the H or the middle of two H.", "film's_making": "The film is modelled by 8 cubic, periodic and stoichiometric cells of 174 atoms, with no surface and no hydrogen of their own. A learned potential cooled each from a melt, at 10 K/ps from 1,900 to 700 K, at no pressure. r²SCAN relaxed the cells to zero pressure, though a cube keeps a shear stress of about 1 GPa, and aged them: it put a vacancy (neutral, and +2) or a proton at each O, or a hydride beside each metal atom, relaxed, undid that and relaxed again, and kept any form that was over 0.04 eV lower with no O–O or metal–metal bond. A wider search can still find lower ones. A sputtered or ALD film isn't made so, and its structure may differ.", "known_errors": "At 34 sites r²SCAN's search was repeated with twice the effort and another seed. Of their 60 forms, 49 kept their energy within 0.05 eV. Seven came out lower, by up to 0.4 eV (about 30% of r²SCAN's gap), and four higher, by up to 0.75. Forms in five compositions were relaxed again in cells eight times as large, in r²SCAN at the lower cutoff and with no new search. Some bare vacancies then gave their electrons to the band, and fell by 0.4 to 1.5 eV (30% of r²SCAN's gap or more), so the small cell can hold forms that a film wouldn't. They were all three neutral ones whose filled level lay within 0.3 eV of the conduction edge, three of 13 from there to 0.7, and seven of nine at +1 within 0.6, but none of 13 deeper forms. With electrons kept at the defect, 39 levels moved by 0.05 eV (root mean square; 4% of that gap), and 81 formation energies by 0.06, but 20 others, in which more than five atoms move over 0.5 Å, by 0.18 (15%). At the same structures, 16 r²SCAN levels differed in VASP by 0.04 eV, and 40 formation energies by 0.07 (root mean squares; 3 and 5% of the gap). From each method's conduction edge, 29 levels lay on average 0.57 eV higher in r²SCAN than in the RPA with G₀W₀'s edge, and 0.40 higher in HSE06 (19 and 14% of G₀W₀'s gap). DD-PBE0's and HISS's differed from the RPA's by 2 and 5% of it (root mean squares), though their gaps are 17% wider. Those tests were made before the hydroxyl was searched at −1. With about twice the starts its energy stayed within 0.05 eV at 17 of 24 sites, fell at six, by up to 0.3 eV (about 25% of r²SCAN's gap), and rose at one, by 0.4. A site then also starts from the whole cell's other minima, which lowered about one in eight, by a median of 0.3 eV and up to 1.2. Others may be missed by as much. In cells eight times as large, 20 forms with two electrons trapped beside one H were relaxed again too. Five of the nine whose filled level lay over r²SCAN's conduction edge or within 0.3 eV of it gave them to the band, but none of 11 deeper ones. With their electrons kept, their levels moved by 0.05 eV (root mean square; 3% of r²SCAN's gap). With the hydroxyl, 13 r²SCAN levels differed in VASP by 0.02 eV (2% of the gap), and 11 lay on average 0.57 eV over the RPA's, HSE06's 0.36 over, DD-PBE0's 0.04 under and HISS's 0.06 over (19, 12, 1 and 2% of G₀W₀'s gap). The correction for images puts its whole charge at the H, which by a model of two point charges lowers its level by about 0.02 eV.", "lab_check": "We found no measured thermodynamic level or formation energy of this defect in an amorphous film, so those and their trends with composition are unchecked. r²SCAN and HSE06 make H a shallow donor in crystalline ZnO, In₂O₃ and β-Ga₂O₃, as H or muonium is observed to be, while DD-PBE0 and HISS put its (+1/−1) level 0.3 eV under β-Ga₂O₃'s conduction edge. In dense amorphous InGaZnO₄ each method makes the lowest H⁺ stabler than the lowest H⁻ up to the conduction edge, in all eight cells, and in HSE06 no neutral atom was stable at any of 58 sites, as measured carriers and muons imply. A hydroxyl beside two trapped electrons, which was searched after that check, is stabler than the cell's lowest H⁺ at the edge in one of them in DD-PBE0 and HISS, and in none in r²SCAN or HSE06. With no bar set, H⁻'s filled level there (at the 50 or so sites where it stood out from the valence band) was on average 27% shallower in HSE06 than a measured state that grows with H but may be OH's, and 3 to 6% deeper in HISS and DD-PBE0. Five of hydrogen's harmonic wavenumbers in crystalline ZnO and In₂O₃ were 5.3% from measured ones in r²SCAN (root mean square, with the stretches' anharmonicity taken out), which just misses our bar of 5%. HSE06's gap of amorphous InGaZnO₄ is 21% under measured ones, and DD-PBE0's and HISS's are 8 to 9% over.", "cell": {"atoms": "In24 Ga36 Zn12 O102", "side_Å": 13.03, "film's_density_g/cm³": 5.81}, "site": "cell 1, site 162, an O that was chosen at random, apart from its cell's others", "cell's_gap_eV": {"r²SCAN": 1.36, "HSE06": 2.52, "DD-PBE0": 3.54, "HISS": 3.45, "HSE06, relaxed": 2.57}, "calculated_static_permittivity_in_the_correction": 12.9, "charges": [{"charge": "+1", "starting_structures": "63, of which 13 went to another place or bonding", "hydrogen_is": "a hydroxyl", "hydrogen": [{"nearest_O_Å": 0.981, "next_O_Å": 1.86, "between_those_O_Å": 2.79, "nearest_O's_metals": "In at 2.15 Å (6 O), In at 2.24 Å (6 O), In at 2.39 Å (5 O)", "Bader_charge_e": 0.61}], "from_the_chosen_site_Å": 2.74, "film's_change": {"furthest_move": "O by 0.95 Å", "move_over_0.5_Å": "1 O", "bonds_broken": "1 Zn–O", "bonds_made": "1 Ga–O"}, "atoms_within_3.5_Å_xyz": "H 0.00 0.00 0.00; O 0.26 -0.38 0.87; O -1.07 0.83 -1.27; Ga -1.13 2.29 -0.06; O 1.68 0.95 -1.68; In -1.27 -1.97 1.21; Ga 0.12 0.64 -2.64; In 2.12 -1.43 1.16; O -1.43 1.81 1.69; O 0.70 2.75 0.43; In 0.21 0.99 2.83; Ga 2.24 2.01 -0.31; O 0.57 -1.14 -2.83; O -2.92 -1.06 0.18; O -1.02 -2.90 -0.98; O 3.30 0.62 0.52; O -1.87 -0.76 2.77; In -3.07 0.00 -1.61; O 0.49 -3.19 1.28", "H's_wavenumbers_cm⁻¹": [3411, 941, 828], "formation_energy_eV": {"r²SCAN": -0.58, "HSE06": -0.33, "DD-PBE0": 0.11, "HISS": 0.11, "HSE06, relaxed": -0.29}, "of_which_the_images'_correction_in_r²SCAN_eV": 0.12, "to_add_for_a_free_energy_eV": {"for its H, against 0.05 bar of H₂": {"100 °C": 0.44}}}, {"charge": "0", "searched_without": "any start from the hydroxyl beside trapped electrons, which with one electron may be a form too, and the lowest", "starting_structures": "2, of which 2 gave electrons to the conduction band", "no_form": "r²SCAN found none here, and the hybrids weren't tried."}, {"charge": "−1", "searched_as": "H⁻ on metal", "starting_structures": "45, of which 7 went to another place or bonding and 7 gave electrons to the conduction band", "hydrogen_is": "H on metal", "hydrogen": [{"nearest_O_Å": 2.327, "its_metals": "In at 1.79 Å (5 O), Ga at 1.83 Å (4 O)", "Bader_charge_e": -0.43}], "from_the_chosen_site_Å": 3.0, "film's_change": {"furthest_move": "O by 0.48 Å"}, "atoms_within_3.5_Å_xyz": "H 0.00 0.00 0.00; In 0.24 1.75 -0.28; Ga 0.69 -1.68 0.27; O 1.14 -1.35 -1.52; O -0.50 -1.60 1.69; O -1.94 1.47 -0.75; O -1.01 1.28 1.99; O 2.35 1.06 -0.38; Zn -2.29 -0.22 -1.68; O 2.37 -1.35 1.07; Ga -0.41 -0.23 2.94; In -2.77 0.69 1.10; Ga 2.80 -0.51 -1.34; O -3.00 -1.05 -0.04", "H's_wavenumbers_cm⁻¹": [1671, 944, 597], "highest_filled_Kohn–Sham_level_with_over_8%_on_H,_where_near_or_over_the_valence_edge_eV": {"r²SCAN": -1.16, "HSE06": -2.05, "DD-PBE0": -3.02, "HISS": -2.88, "HSE06, relaxed": -2.03}, "formation_energy_eV": {"r²SCAN": 1.45, "HSE06": 1.3, "DD-PBE0": 0.86, "HISS": 0.93, "HSE06, relaxed": 1.26}, "of_which_the_images'_correction_in_r²SCAN_eV": 0.12, "to_add_for_a_free_energy_eV": {"for its H, against 0.05 bar of H₂": {"100 °C": 0.31}}}, {"charge": "−1", "searched_as": "a hydroxyl beside two trapped electrons", "starting_structures": "96, of which 5 trapped their charge elsewhere in the film, 48 gave electrons to the conduction band and 12 went to another place or bonding. The structure given was relaxed from a minimum of another search in this cell", "hydrogen_is": "a hydroxyl", "hydrogen": [{"nearest_O_Å": 0.963, "next_O_Å": 2.36, "between_those_O_Å": 3.03, "nearest_O's_metals": "Ga at 1.92 Å (6 O), Ga at 1.96 Å (5 O)", "Bader_charge_e": 0.59}], "trapped_electrons": {"of_the_highest_filled_level": "In with 4 O has 18% (and gains 0.62 e), In with 4 O has 18% (and gains 0.53 e)", "closest_of_those_metals": "In–In at 2.76 Å, against 3.45 in the perfect film"}, "from_the_chosen_site_Å": 2.69, "film's_change": {"furthest_move": "O by 2.33 Å", "move_over_0.5_Å": "8 O and 2 In", "bonds_broken": "4 In–O, 2 Ga–O and 1 Zn–O", "bonds_made": "3 In–O, 1 Ga–O and 2 Zn–O"}, "atoms_within_3.5_Å_xyz": "H 0.00 0.00 0.00; O 0.64 -0.03 -0.72; O -1.14 1.91 0.77; Ga 2.44 0.53 -0.38; O 0.62 -2.45 0.65; Ga 1.00 -1.63 -1.80; O 2.38 -0.29 1.44; Ga 1.14 -1.50 2.13; In -1.86 1.77 -1.32; O -0.81 -2.11 -1.81; Ga -1.03 -2.83 -0.15; O -0.35 -0.67 2.93; O 1.86 2.38 0.21; Ga 0.41 2.75 1.30; O -2.88 0.19 1.74; O 2.90 -1.08 -1.48; In -0.03 1.12 -3.29", "H's_wavenumbers_cm⁻¹": [3756, 847, 541], "trapped_electrons'_Kohn–Sham_level_eV": {"r²SCAN": -0.6, "HSE06": -1.28, "DD-PBE0": -2.19, "HISS": -1.88, "HSE06, relaxed": -1.36}, "formation_energy_eV": {"r²SCAN": 0.72, "HSE06": 0.46, "DD-PBE0": 0.01, "HISS": 0.06, "HSE06, relaxed": 0.42}, "of_which_the_images'_correction_in_r²SCAN_eV": 0.13, "relaxed_at_+1,_in_r²SCAN_at_the_lower_cutoff": {"over_the_form_given_at_+1_eV": 0.36, "film's_furthest_atom_from_its_first_place_Å": 0.57}}], "level_(+1/−1)_from_the_conduction_edge_eV": {"r²SCAN": 0.65, "HSE06": 0.39, "DD-PBE0": -0.05, "HISS": -0.03, "HSE06, relaxed": 0.35}, "that_level_with_each_form_at_−1_eV": {"searched as H⁻ on metal": {"r²SCAN": 1.01, "HSE06": 0.81, "DD-PBE0": 0.37, "HISS": 0.41, "HSE06, relaxed": 0.78}, "searched as a hydroxyl beside two trapped electrons": {"r²SCAN": 0.65, "HSE06": 0.39, "DD-PBE0": -0.05, "HISS": -0.03, "HSE06, relaxed": 0.35}}, "stable_charge_at_the_conduction_edge,_before_any_hop": {"r²SCAN": "+1", "HSE06": "+1", "DD-PBE0": "−1", "HISS": "−1", "HSE06, relaxed": "+1"}, "those_methods_agree_on_it": false, "repeats": [{"method": "Exact exchange with RPA correlation in our DFT code, on r²SCAN's orbitals, with a screening cutoff of 200 eV and at the same k-point and structures. The program warns of so coarse a mesh, but in one InGaZnO₄ cell a 2×2×2 one moved a level and two barriers by under 0.01 eV (about 1% of a barrier). The gap and the edge are G₀W₀'s, on r²SCAN, with a 2×2×2 mesh and a screening cutoff of 100 eV, and the images' correction is r²SCAN's.", "cell's_gap_eV": 3.1, "level_(+1/−1)_with_the_first_form_at_−1,_from_the_conduction_edge_eV": 0.35}], "notes": ["In the second form at −1, the film doesn't go back once the defect is undone, but in r²SCAN stays 0.94 eV over where it began."], "note_on_the_runs": "A run of rough relaxations has up to four, with the time of all and the steps of the longest.", "run_times": ["rough r²SCAN relaxations of a search, in our DFT code, 30 runs (174 to 175 atoms): 34 to 590 s each on 8 vCPUs (AMD EPYC, Intel Xeon).", "relaxations with a learned potential, and not DFT, 2 runs (175 atoms): 3 to 7 s each on one shared H100.", "rough r²SCAN relaxations of a search, in our DFT code, 30 runs (174 to 175 atoms): 98 to 2,697 s each on 4 vCPUs (AMD EPYC, Intel Xeon).", "r²SCAN relaxation and single point, in our DFT code, 5 runs (174 to 175 atoms): 162 to 929 s each on 8 vCPUs (AMD EPYC, Intel Xeon).", "single points in HSE06, DD-PBE0, HISS, with the search for lower states, in our DFT code, 3 runs (175 atoms): 42 to 53 s each on one H100.", "HSE06 relaxation and single point, in our DFT code, 3 runs (175 atoms): 26 to 32 s each on one H100.", "r²SCAN force constants by finite differences, in our DFT code, 3 runs (175 atoms): 547 to 849 s each on 8 vCPUs (Intel Xeon).", "the molecule H₂ in each method, in our DFT code (2 atoms): 59 s on one H200.", "single point with r²SCAN, then GW, in our DFT code (174 atoms): 42 s on one H100.", "single point with r²SCAN, then the RPA, in our DFT code, 2 runs (175 atoms): 99 to 100 s each on one H100.", "rough r²SCAN relaxations of a search, in our DFT code (174 atoms): 13 s on one H200.", "r²SCAN relaxation and single point, in our DFT code (174 atoms): 17 s on one H200.", "single points in HSE06, DD-PBE0, HISS, with the search for lower states, in our DFT code (174 atoms): 57 s on one H200.", "HSE06 relaxation and single point, in our DFT code (174 atoms): 25 s on one H200.", "single points in r²SCAN, HSE06, DD-PBE0, HISS, with the search for lower states, in our DFT code (174 atoms): 138 s on one H200.", "single points in HSE06, with the search for lower states, in our DFT code (174 atoms): 40 s on one H200."]}